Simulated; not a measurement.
{"formula": "Rb3AgMo2O8", "space_group": "P-3m1", "property": "orbital make-up of the electronic states", "method": {"name": "r²SCAN, with Löwdin's projections of the states", "program": "our DFT code", "known_error": "In our tests on 61 crystals, our DFT code and VASP agreed within 0.05 eV on a centre and 1 point on a share nine times in ten, but another choice of orbitals often changes a share by 10 to 60% of itself, and typically moves a centre by 0.1 eV, or by 0.3 for an early metal's d and 0.7 for a metal's p."}, "notes": ["Our DFT code projects the states on free atoms' orbitals, made orthogonal by Löwdin's method, and our own script averages over energy, so counts and shares are approximate.", "A shell's centre is the mean energy of the middle 80% of its filled states, over all its element's atoms, and its marks are the means around their 10% and 90% points. Its count includes its share of the bonds, so a formally empty shell has one too.", "What a shell has below the lowest energy that is counted, as in the 2s bands of N, O and F, is left out, so its count can be short.", "Energies are from the valence-band top, and states are counted down to −12 eV, or −17 for Rb 4p. A shell may have gaps between its marks, so its centre is a mean and needn't be a level. Weight in a distant band can pull a mark far out, and the centre too.", "The shares of the highest filled and the lowest empty state are means over any states that are degenerate with them. Those within 0.3 eV can differ, since a flatter band nearby can outweigh that state.", "The rest of the states lies in shells that aren't named, such as most elements' outer s, or in no orbital, as between the atoms. Most metals' empty p shells aren't projected on, so their neighbours' counts and shares take in part of that weight.", "These states are calculated without spin–orbit coupling, which would split Rb 4p.", "The remaining notes are on the crystal's structure and ground state.", "r²SCAN puts Cu's and Ag's filled d levels too high, so such a compound's gap is typically 0.8 to 1.5 eV too narrow, and can close."], "values": {"filled_shells": {"Rb 4p": {"electrons_per_atom": 6.0, "centre_eV": -9.35, "lower_mark_eV": -9.5, "upper_mark_eV": -9.1}, "Ag 4d": {"electrons_per_atom": 9.9, "centre_eV": -0.99, "lower_mark_eV": -2.8, "upper_mark_eV": -0.1}, "Mo 4d": {"electrons_per_atom": 3.5, "centre_eV": -4.22, "lower_mark_eV": -4.6, "upper_mark_eV": -3.6}, "O 2p": {"electrons_per_atom": 4.8, "centre_eV": -2.56, "lower_mark_eV": -4.4, "upper_mark_eV": -1.2}}, "shares_within_0.3_eV_of_the_valence_band_top_percent": {"Ag 4d": 68, "O 2p": 25, "Mo 4d": 3, "the rest": 4}, "shares_within_0.3_eV_of_the_conduction_band_bottom_percent": {"Mo 4d": 52, "O 2p": 34, "the rest": 13}, "shares_of_the_highest_filled_state_percent": {"Ag 4d": 65, "O 2p": 28, "Mo 4d": 3, "the rest": 4}, "shares_of_the_lowest_empty_state_percent": {"Mo 4d": 50, "O 2p": 29, "Ag 4d": 1, "the rest": 20}}, "structure": {"cell": {"a": 6.124, "c": 7.934}, "sites": [["Rb", "1a", 0, 0, 0], ["Rb", "2d", "1/3", "2/3", 0.3469], ["Ag", "1b", 0, 0, 0.5], ["Mo", "2d", "1/3", "2/3", 0.7836], ["O", "2d", "1/3", "2/3", 0.0046], ["O", "6i", 0.1772, 0.8228, 0.7023]], "relaxed_in": "r²SCAN", "starting_structure": "a calculated one from the Alexandria database"}, "ground_state": {"method": "r²SCAN", "program": "our DFT code", "energy_above_hull_meV_per_atom": 2, "magnetic_order": "none"}, "notes_on_the_results": {"notes": ["The highest energy at which Rb 4p holds most of the states is −9.00 eV, and the next band begins 4.15 eV above that."]}, "run_times": {"this_property": ["Our DFT code, r²SCAN single point with density of states (14 atoms, 100 k-points, 847-point k-mesh for the density of states): 24 s on 16 vCPUs (Intel Xeon)."]}}